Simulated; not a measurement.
{"formula": "Nb3Rh3Pt2", "space_group": "Pmmm", "property": "plasma frequency and Fermi velocity", "method": {"name": "r²SCAN", "program": "The DFT code and BoltzTraP2 26.3.1", "known_error": "In our tests on 28 metals, its plasma frequencies missed the measured ones by 13% in the median and were mostly too high, most of all in the magnets Fe and FeSn, at 1.7 and 2.6 times the measured."}, "notes": ["BoltzTraP2 interpolated the bands from 276 irreducible k-points. The sums over the Fermi surface are at 300 K, without spin–orbit coupling. The plasma frequency is Drude's, unscreened. All electrons are taken to have one mean free path λ, which isn't calculated. Correlations that make electrons heavier are left out."], "values": {"plasma_frequency_eV": 4.52, "rms_fermi_velocity_1e5_m_per_s": 4.64, "resistivity_times_mean_free_path_1e-16_ohm_m2": 12.3, "lowest_plasma_frequency_eV": 3.39, "highest_plasma_frequency_eV": 5.23, "resistivity_times_mean_free_path_along_best_axis_1e-16_ohm_m2": 8.99, "resistivity_times_mean_free_path_along_worst_axis_1e-16_ohm_m2": 22.2}, "structure": {"cell": {"a": 3.936, "b": 3.967, "c": 7.874}, "sites": [["Nb", "1a", 0, 0, 0], ["Nb", "2s", 0.5, 0, 0.2603], ["Rh", "1c", 0, 0, 0.5], ["Rh", "1f", 0.5, 0.5, 0], ["Rh", "1h", 0.5, 0.5, 0.5], ["Pt", "2r", 0, 0.5, 0.2538]], "relaxed_in": "r²SCAN", "starting_structure": "a calculated one from the Alexandria database"}, "ground_state": {"method": "r²SCAN", "program": "dft", "energy_above_hull_meV_per_atom": 33, "magnetic_order": "none"}, "notes_on_the_results": {"notes": ["The plasma frequency is 5.23 eV along a, 4.74 along b and 3.39 along c, with a root mean square of 4.52. On their own k-mesh, these sums have 0.56 states per eV and atom at the Fermi level.", "The resistivity times λ is 8.99 × 10⁻¹⁶ Ω m² along a, 11.5 along b and 22.2 along c, with a harmonic mean of 12.3."]}, "run_times": {"this_property": ["r²SCAN single point with band energies (8 atoms, 392 k-points, bands at 117 k-points): 16 s on 4 vCPUs (AMD EPYC).", "r²SCAN single point with band energies, 2 runs (8 atoms, 392 k-points): 9 s (bands at 276 k-points) and 15 s (bands at 320 k-points) on 16 vCPUs (AMD EPYC).", "BoltzTraP2, band interpolation and Boltzmann transport, 2 runs (8 atoms, 8 bands): 5 s (117 irreducible k-points) and 7 s (276 irreducible k-points) on 4 vCPUs (Intel Xeon).", "Together these used 8.3 vCPU-minutes."]}}